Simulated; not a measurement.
{"series": "on α-cristobalite SiO₂(101) with 4.9 single silanols per nm²: first MMe₃ binds at O–H and loses Me as CH₄; and in this step the radical OH takes a hydrogen from the grafted group's Me", "what_changes": "the central atom M", "about": "These values are gathered from the members' own records, and the series may have further members that aren't given here. A pair of members is compared in the methods that have both. The methods disagree on it if two put it in opposite orders, each by more than any stated margin, and it's otherwise too close to tell if one is within that margin. Signs are counted likewise. A percentage is null where the mean size is within the margin. Agreement between methods doesn't show that they're right.", "quantities": [{"quantity": "the barrier from the lowest earlier minimum on the surface to the saddle, in eV", "methods_and_checks": [{"for": ["Al", "Ga"], "about": "Plane-wave PAW DFT on slabs in VASP 6.6.1, with no zero-point terms. A learned potential proposed the structures, r²SCAN+rVV10 converged them, and any other method is a single point on those. This sort of step hasn't been checked against measurements. Where 17 of our saddles' energies from the gas were set against experiments, mostly for small molecules on silicon and metals, r²SCAN+rVV10 was off by 0.38 eV on average (70% of their mean size), and too low in 16. On the same structures the error was 0.30 eV (55%) in rev-vdW-DF2, 0.28 eV (51%) in RPBE. These checks, and any counts of repeated searches, are from calculations in our DFT code, another code. On our DFT code's structures for 81 cases, VASP's barriers and energies differed from that code's by a mean 0.016 eV in r²SCAN+rVV10 (1.4% of their mean size), by 0.009 eV or less in HSE06-D3(BJ) and RPBE (under 1%), and by 0.031 eV in rev-vdW-DF2 (3%). In the 38 quickest of 64 cases that were repeated whole, r²SCAN+rVV10's values differed by a median 0.013 eV (1%). But three of those searches ended with another path or site, and had values up to fourfold, or 1.5 eV, apart. RPBE has no dispersion term, so can put a state that dispersion binds, as it does a large adsorbed molecule, far too high. The methods' agreement is therefore also counted without it."}, {"for": ["In"], "about": "Plane-wave PAW DFT on slabs in VASP 6.6.1, with no zero-point terms. A learned potential proposed the structures, r²SCAN+rVV10 converged them, and any other method is a single point on those. This sort of step hasn't been checked against measurements. Where 17 of our saddles' energies from the gas were set against experiments, mostly for small molecules on silicon and metals, r²SCAN+rVV10 was off by 0.38 eV on average (70% of their mean size), and too low in 16. On the same structures the error was 0.30 eV (55%) in rev-vdW-DF2, 0.28 eV (51%) in RPBE. These checks, and any counts of repeated searches, are from calculations in our DFT code, another code. On our DFT code's structures for 81 cases, VASP's barriers and energies differed from that code's by a mean 0.016 eV in r²SCAN+rVV10 (1.4% of their mean size), by 0.009 eV or less in HSE06-D3(BJ) and RPBE (under 1%), and by 0.031 eV in rev-vdW-DF2 (3%). In the 38 quickest of 64 cases that were repeated whole, r²SCAN+rVV10's values differed by a median 0.013 eV (1%). But three of those searches ended with another path or site, and had values up to fourfold, or 1.5 eV, apart. RPBE has no dispersion term, so can put a state that dispersion binds, as it does a large adsorbed molecule, far too high. The methods' agreement is therefore also counted without it. A value “on a cluster” is a hybrid's on the slab, corrected to the named method on a cluster that is cut from it, and so isn't independent of that hybrid's."}], "members": [{"member": "Al", "note": "A path with no barrier was found."}, {"member": "Ga", "note": "Its own record lists a doubt. Its radical was aimed by rule, with no wider search. It takes a hydrogen bond from an OH at the path's start, but not at its top saddle. Its saddle is very loose, or another motion's.", "r²SCAN+rVV10": 0.37, "HSE06-D3(BJ)": 0.34, "rev-vdW-DF2": 0.35, "RPBE": 0.2}, {"member": "In", "note": "Its own record lists a doubt. It counts from the gas bound at another site.", "r²SCAN+rVV10": 1.21, "HSE06-D3(BJ)": 1.28, "rev-vdW-DF2": 1.02, "RPBE": 1.42, "ωB97M-V on a cluster": 1.45}], "agreement": {"margin": 0.03, "all methods but RPBE and ωB97M-V on a cluster": {"on_each_member's_sign": {"agree": 2, "disagree": 0}, "on_each_pair's_order": {"agree": 1, "disagree": 0}}, "all methods": {"on_each_member's_sign": {"agree": 2, "disagree": 0}, "on_each_pair's_order": {"agree": 1, "disagree": 0}}, "HSE06-D3(BJ) against r²SCAN+rVV10": {"on_each_member's_sign": {"agree": 2, "disagree": 0}, "on_each_pair's_order": {"agree": 1, "disagree": 0}, "mean_difference": 0.02, "mean_absolute_difference_as_percent_of_the_mean_size": 6.3, "mean_absolute_difference_in_changes_between_members_as_percent_of_their_mean_size": 11.9}, "rev-vdW-DF2 against r²SCAN+rVV10": {"on_each_member's_sign": {"agree": 2, "disagree": 0}, "on_each_pair's_order": {"agree": 1, "disagree": 0}, "mean_difference": -0.105, "mean_absolute_difference_as_percent_of_the_mean_size": 13.3, "mean_absolute_difference_in_changes_between_members_as_percent_of_their_mean_size": 20.2}, "RPBE against r²SCAN+rVV10": {"on_each_member's_sign": {"agree": 2, "disagree": 0}, "on_each_pair's_order": {"agree": 1, "disagree": 0}, "mean_difference": 0.02, "mean_absolute_difference_as_percent_of_the_mean_size": 24.1, "mean_absolute_difference_in_changes_between_members_as_percent_of_their_mean_size": 45.2}}}, {"quantity": "the largest rise on the whole way from the reactants to the products, any desorption included, in eV", "methods_and_checks": [{"for": ["Al", "Ga"], "about": "Plane-wave PAW DFT on slabs in VASP 6.6.1, with no zero-point terms. A learned potential proposed the structures, r²SCAN+rVV10 converged them, and any other method is a single point on those. This sort of step hasn't been checked against measurements. Where 17 of our saddles' energies from the gas were set against experiments, mostly for small molecules on silicon and metals, r²SCAN+rVV10 was off by 0.38 eV on average (70% of their mean size), and too low in 16. On the same structures the error was 0.30 eV (55%) in rev-vdW-DF2, 0.28 eV (51%) in RPBE. These checks, and any counts of repeated searches, are from calculations in our DFT code, another code. On our DFT code's structures for 81 cases, VASP's barriers and energies differed from that code's by a mean 0.016 eV in r²SCAN+rVV10 (1.4% of their mean size), by 0.009 eV or less in HSE06-D3(BJ) and RPBE (under 1%), and by 0.031 eV in rev-vdW-DF2 (3%). In the 38 quickest of 64 cases that were repeated whole, r²SCAN+rVV10's values differed by a median 0.013 eV (1%). But three of those searches ended with another path or site, and had values up to fourfold, or 1.5 eV, apart. RPBE has no dispersion term, so can put a state that dispersion binds, as it does a large adsorbed molecule, far too high. The methods' agreement is therefore also counted without it."}, {"for": ["In"], "about": "Plane-wave PAW DFT on slabs in VASP 6.6.1, with no zero-point terms. A learned potential proposed the structures, r²SCAN+rVV10 converged them, and any other method is a single point on those. This sort of step hasn't been checked against measurements. Where 17 of our saddles' energies from the gas were set against experiments, mostly for small molecules on silicon and metals, r²SCAN+rVV10 was off by 0.38 eV on average (70% of their mean size), and too low in 16. On the same structures the error was 0.30 eV (55%) in rev-vdW-DF2, 0.28 eV (51%) in RPBE. These checks, and any counts of repeated searches, are from calculations in our DFT code, another code. On our DFT code's structures for 81 cases, VASP's barriers and energies differed from that code's by a mean 0.016 eV in r²SCAN+rVV10 (1.4% of their mean size), by 0.009 eV or less in HSE06-D3(BJ) and RPBE (under 1%), and by 0.031 eV in rev-vdW-DF2 (3%). In the 38 quickest of 64 cases that were repeated whole, r²SCAN+rVV10's values differed by a median 0.013 eV (1%). But three of those searches ended with another path or site, and had values up to fourfold, or 1.5 eV, apart. RPBE has no dispersion term, so can put a state that dispersion binds, as it does a large adsorbed molecule, far too high. The methods' agreement is therefore also counted without it. A value “on a cluster” is a hybrid's on the slab, corrected to the named method on a cluster that is cut from it, and so isn't independent of that hybrid's."}], "members": [{"member": "Al", "note": "No saddle was found. Its radical was aimed by rule, with no wider search.", "r²SCAN+rVV10": 0.21, "HSE06-D3(BJ)": 0.17, "rev-vdW-DF2": 0.17, "RPBE": 0.01}, {"member": "Ga", "note": "Its own record lists a doubt. Its radical was aimed by rule, with no wider search. It takes a hydrogen bond from an OH at the path's start, but not at its top saddle. Its saddle is very loose, or another motion's.", "r²SCAN+rVV10": 0.37, "HSE06-D3(BJ)": 0.34, "rev-vdW-DF2": 0.35, "RPBE": 0.2}, {"member": "In", "note": "Its own record lists a doubt. It counts from the gas bound at another site.", "r²SCAN+rVV10": 1.21, "HSE06-D3(BJ)": 1.28, "rev-vdW-DF2": 1.02, "RPBE": 1.42, "ωB97M-V on a cluster": 1.45}], "agreement": {"margin": 0.03, "all methods but RPBE and ωB97M-V on a cluster": {"on_each_member's_sign": {"agree": 3, "disagree": 0}, "on_each_pair's_order": {"agree": 3, "disagree": 0}}, "all methods": {"on_each_member's_sign": {"agree": 2, "disagree": 0, "too_close_to_tell": 1}, "on_each_pair's_order": {"agree": 3, "disagree": 0}}, "HSE06-D3(BJ) against r²SCAN+rVV10": {"on_each_member's_sign": {"agree": 3, "disagree": 0}, "on_each_pair's_order": {"agree": 3, "disagree": 0}, "mean_difference": 0.0, "mean_absolute_difference_as_percent_of_the_mean_size": 7.8, "mean_absolute_difference_in_changes_between_members_as_percent_of_their_mean_size": 11.0}, "rev-vdW-DF2 against r²SCAN+rVV10": {"on_each_member's_sign": {"agree": 3, "disagree": 0}, "on_each_pair's_order": {"agree": 3, "disagree": 0}, "mean_difference": -0.0833, "mean_absolute_difference_as_percent_of_the_mean_size": 14.0, "mean_absolute_difference_in_changes_between_members_as_percent_of_their_mean_size": 17.0}, "RPBE against r²SCAN+rVV10": {"on_each_member's_sign": {"agree": 2, "disagree": 0, "too_close_to_tell": 1}, "on_each_pair's_order": {"agree": 3, "disagree": 0}, "mean_difference": -0.0533, "mean_absolute_difference_as_percent_of_the_mean_size": 32.4, "mean_absolute_difference_in_changes_between_members_as_percent_of_their_mean_size": 41.0}}}, {"quantity": "the saddle's energy from the gas, in eV", "methods_and_checks": [{"for": ["Al", "Ga"], "about": "Plane-wave PAW DFT on slabs in VASP 6.6.1, with no zero-point terms. A learned potential proposed the structures, r²SCAN+rVV10 converged them, and any other method is a single point on those. This sort of step hasn't been checked against measurements. Where 17 of our saddles' energies from the gas were set against experiments, mostly for small molecules on silicon and metals, r²SCAN+rVV10 was off by 0.38 eV on average (70% of their mean size), and too low in 16. On the same structures the error was 0.30 eV (55%) in rev-vdW-DF2, 0.28 eV (51%) in RPBE. These checks, and any counts of repeated searches, are from calculations in our DFT code, another code. On our DFT code's structures for 81 cases, VASP's barriers and energies differed from that code's by a mean 0.016 eV in r²SCAN+rVV10 (1.4% of their mean size), by 0.009 eV or less in HSE06-D3(BJ) and RPBE (under 1%), and by 0.031 eV in rev-vdW-DF2 (3%). In the 38 quickest of 64 cases that were repeated whole, r²SCAN+rVV10's values differed by a median 0.013 eV (1%). But three of those searches ended with another path or site, and had values up to fourfold, or 1.5 eV, apart. RPBE has no dispersion term, so can put a state that dispersion binds, as it does a large adsorbed molecule, far too high. The methods' agreement is therefore also counted without it."}, {"for": ["In"], "about": "Plane-wave PAW DFT on slabs in VASP 6.6.1, with no zero-point terms. A learned potential proposed the structures, r²SCAN+rVV10 converged them, and any other method is a single point on those. This sort of step hasn't been checked against measurements. Where 17 of our saddles' energies from the gas were set against experiments, mostly for small molecules on silicon and metals, r²SCAN+rVV10 was off by 0.38 eV on average (70% of their mean size), and too low in 16. On the same structures the error was 0.30 eV (55%) in rev-vdW-DF2, 0.28 eV (51%) in RPBE. These checks, and any counts of repeated searches, are from calculations in our DFT code, another code. On our DFT code's structures for 81 cases, VASP's barriers and energies differed from that code's by a mean 0.016 eV in r²SCAN+rVV10 (1.4% of their mean size), by 0.009 eV or less in HSE06-D3(BJ) and RPBE (under 1%), and by 0.031 eV in rev-vdW-DF2 (3%). In the 38 quickest of 64 cases that were repeated whole, r²SCAN+rVV10's values differed by a median 0.013 eV (1%). But three of those searches ended with another path or site, and had values up to fourfold, or 1.5 eV, apart. RPBE has no dispersion term, so can put a state that dispersion binds, as it does a large adsorbed molecule, far too high. The methods' agreement is therefore also counted without it. A value “on a cluster” is a hybrid's on the slab, corrected to the named method on a cluster that is cut from it, and so isn't independent of that hybrid's."}], "members": [{"member": "Al", "note": "A path with no barrier was found."}, {"member": "Ga", "note": "Its own record lists a doubt. Its radical was aimed by rule, with no wider search. It takes a hydrogen bond from an OH at the path's start, but not at its top saddle. Its saddle is very loose, or another motion's.", "r²SCAN+rVV10": -0.23, "HSE06-D3(BJ)": -0.19, "rev-vdW-DF2": -0.27, "RPBE": -0.09}, {"member": "In", "note": "Its own record lists a doubt.", "r²SCAN+rVV10": -0.52, "HSE06-D3(BJ)": -0.23, "rev-vdW-DF2": -0.63, "RPBE": -0.01, "ωB97M-V on a cluster": -0.09}], "agreement": {"margin": 0.03, "all methods but RPBE and ωB97M-V on a cluster": {"on_each_member's_sign": {"agree": 2, "disagree": 0}, "on_each_pair's_order": {"agree": 1, "disagree": 0}}, "all methods": {"on_each_member's_sign": {"agree": 1, "disagree": 0, "too_close_to_tell": 1}, "on_each_pair's_order": {"agree": 0, "disagree": 1}}, "HSE06-D3(BJ) against r²SCAN+rVV10": {"on_each_member's_sign": {"agree": 2, "disagree": 0}, "on_each_pair's_order": {"agree": 1, "disagree": 0}, "mean_difference": 0.165, "mean_absolute_difference_as_percent_of_the_mean_size": 44.0, "mean_absolute_difference_in_changes_between_members_as_percent_of_their_mean_size": 86.2}, "rev-vdW-DF2 against r²SCAN+rVV10": {"on_each_member's_sign": {"agree": 2, "disagree": 0}, "on_each_pair's_order": {"agree": 1, "disagree": 0}, "mean_difference": -0.075, "mean_absolute_difference_as_percent_of_the_mean_size": 20.0, "mean_absolute_difference_in_changes_between_members_as_percent_of_their_mean_size": 24.1}, "RPBE against r²SCAN+rVV10": {"on_each_member's_sign": {"agree": 1, "disagree": 0, "too_close_to_tell": 1}, "on_each_pair's_order": {"agree": 0, "disagree": 1}, "mean_difference": 0.325, "mean_absolute_difference_as_percent_of_the_mean_size": 86.7, "mean_absolute_difference_in_changes_between_members_as_percent_of_their_mean_size": 127.6}}}, {"quantity": "the reaction energy, in eV", "methods_and_checks": [{"for": ["Al", "Ga"], "about": "Plane-wave PAW DFT on slabs in VASP 6.6.1, with no zero-point terms. A learned potential proposed the structures, r²SCAN+rVV10 converged them, and any other method is a single point on those. This sort of step hasn't been checked against measurements. Where 17 of our saddles' energies from the gas were set against experiments, mostly for small molecules on silicon and metals, r²SCAN+rVV10 was off by 0.38 eV on average (70% of their mean size), and too low in 16. On the same structures the error was 0.30 eV (55%) in rev-vdW-DF2, 0.28 eV (51%) in RPBE. These checks, and any counts of repeated searches, are from calculations in our DFT code, another code. On our DFT code's structures for 81 cases, VASP's barriers and energies differed from that code's by a mean 0.016 eV in r²SCAN+rVV10 (1.4% of their mean size), by 0.009 eV or less in HSE06-D3(BJ) and RPBE (under 1%), and by 0.031 eV in rev-vdW-DF2 (3%). In the 38 quickest of 64 cases that were repeated whole, r²SCAN+rVV10's values differed by a median 0.013 eV (1%). But three of those searches ended with another path or site, and had values up to fourfold, or 1.5 eV, apart. RPBE has no dispersion term, so can put a state that dispersion binds, as it does a large adsorbed molecule, far too high. The methods' agreement is therefore also counted without it."}, {"for": ["In"], "about": "Plane-wave PAW DFT on slabs in VASP 6.6.1, with no zero-point terms. A learned potential proposed the structures, r²SCAN+rVV10 converged them, and any other method is a single point on those. This sort of step hasn't been checked against measurements. Where 17 of our saddles' energies from the gas were set against experiments, mostly for small molecules on silicon and metals, r²SCAN+rVV10 was off by 0.38 eV on average (70% of their mean size), and too low in 16. On the same structures the error was 0.30 eV (55%) in rev-vdW-DF2, 0.28 eV (51%) in RPBE. These checks, and any counts of repeated searches, are from calculations in our DFT code, another code. On our DFT code's structures for 81 cases, VASP's barriers and energies differed from that code's by a mean 0.016 eV in r²SCAN+rVV10 (1.4% of their mean size), by 0.009 eV or less in HSE06-D3(BJ) and RPBE (under 1%), and by 0.031 eV in rev-vdW-DF2 (3%). In the 38 quickest of 64 cases that were repeated whole, r²SCAN+rVV10's values differed by a median 0.013 eV (1%). But three of those searches ended with another path or site, and had values up to fourfold, or 1.5 eV, apart. RPBE has no dispersion term, so can put a state that dispersion binds, as it does a large adsorbed molecule, far too high. The methods' agreement is therefore also counted without it. A value “on a cluster” is a hybrid's on the slab, corrected to the named method on a cluster that is cut from it, and so isn't independent of that hybrid's."}], "members": [{"member": "Al", "note": "Its radical was aimed by rule, with no wider search.", "r²SCAN+rVV10": -0.89, "HSE06-D3(BJ)": -0.84, "rev-vdW-DF2": -0.97, "RPBE": -0.91}, {"member": "Ga", "note": "Its own record lists a doubt. Its radical was aimed by rule, with no wider search. It takes a hydrogen bond from an OH at the path's start, but not at its top saddle.", "r²SCAN+rVV10": -0.76, "HSE06-D3(BJ)": -0.71, "rev-vdW-DF2": -0.82, "RPBE": -0.78}, {"member": "In", "note": "Its own record lists a doubt.", "r²SCAN+rVV10": -0.69, "HSE06-D3(BJ)": -0.65, "rev-vdW-DF2": -0.74, "RPBE": -0.72, "ωB97M-V on a cluster": -0.63}], "agreement": {"margin": 0.03, "all methods but RPBE and ωB97M-V on a cluster": {"on_each_member's_sign": {"agree": 3, "disagree": 0}, "on_each_pair's_order": {"agree": 3, "disagree": 0}}, "all methods": {"on_each_member's_sign": {"agree": 3, "disagree": 0}, "on_each_pair's_order": {"agree": 3, "disagree": 0}}, "HSE06-D3(BJ) against r²SCAN+rVV10": {"on_each_member's_sign": {"agree": 3, "disagree": 0}, "on_each_pair's_order": {"agree": 3, "disagree": 0}, "mean_difference": 0.0467, "mean_absolute_difference_as_percent_of_the_mean_size": 6.0, "mean_absolute_difference_in_changes_between_members_as_percent_of_their_mean_size": 5.0}, "rev-vdW-DF2 against r²SCAN+rVV10": {"on_each_member's_sign": {"agree": 3, "disagree": 0}, "on_each_pair's_order": {"agree": 3, "disagree": 0}, "mean_difference": -0.0633, "mean_absolute_difference_as_percent_of_the_mean_size": 8.1, "mean_absolute_difference_in_changes_between_members_as_percent_of_their_mean_size": 15.0}, "RPBE against r²SCAN+rVV10": {"on_each_member's_sign": {"agree": 3, "disagree": 0}, "on_each_pair's_order": {"agree": 3, "disagree": 0}, "mean_difference": -0.0233, "mean_absolute_difference_as_percent_of_the_mean_size": 3.0, "mean_absolute_difference_in_changes_between_members_as_percent_of_their_mean_size": 5.0}}}, {"quantity": "the adsorption energy, in eV", "methods_and_checks": [{"for": ["Ga"], "about": "Plane-wave PAW DFT on slabs in VASP 6.6.1, with no zero-point terms. A learned potential proposed the structures, r²SCAN+rVV10 converged them, and any other method is a single point on those. This sort of step hasn't been checked against measurements. Where 17 of our saddles' energies from the gas were set against experiments, mostly for small molecules on silicon and metals, r²SCAN+rVV10 was off by 0.38 eV on average (70% of their mean size), and too low in 16. On the same structures the error was 0.30 eV (55%) in rev-vdW-DF2, 0.28 eV (51%) in RPBE. These checks, and any counts of repeated searches, are from calculations in our DFT code, another code. On our DFT code's structures for 81 cases, VASP's barriers and energies differed from that code's by a mean 0.016 eV in r²SCAN+rVV10 (1.4% of their mean size), by 0.009 eV or less in HSE06-D3(BJ) and RPBE (under 1%), and by 0.031 eV in rev-vdW-DF2 (3%). In the 38 quickest of 64 cases that were repeated whole, r²SCAN+rVV10's values differed by a median 0.013 eV (1%). But three of those searches ended with another path or site, and had values up to fourfold, or 1.5 eV, apart. RPBE has no dispersion term, so can put a state that dispersion binds, as it does a large adsorbed molecule, far too high. The methods' agreement is therefore also counted without it."}, {"for": ["In"], "about": "Plane-wave PAW DFT on slabs in VASP 6.6.1, with no zero-point terms. A learned potential proposed the structures, r²SCAN+rVV10 converged them, and any other method is a single point on those. This sort of step hasn't been checked against measurements. Where 17 of our saddles' energies from the gas were set against experiments, mostly for small molecules on silicon and metals, r²SCAN+rVV10 was off by 0.38 eV on average (70% of their mean size), and too low in 16. On the same structures the error was 0.30 eV (55%) in rev-vdW-DF2, 0.28 eV (51%) in RPBE. These checks, and any counts of repeated searches, are from calculations in our DFT code, another code. On our DFT code's structures for 81 cases, VASP's barriers and energies differed from that code's by a mean 0.016 eV in r²SCAN+rVV10 (1.4% of their mean size), by 0.009 eV or less in HSE06-D3(BJ) and RPBE (under 1%), and by 0.031 eV in rev-vdW-DF2 (3%). In the 38 quickest of 64 cases that were repeated whole, r²SCAN+rVV10's values differed by a median 0.013 eV (1%). But three of those searches ended with another path or site, and had values up to fourfold, or 1.5 eV, apart. RPBE has no dispersion term, so can put a state that dispersion binds, as it does a large adsorbed molecule, far too high. The methods' agreement is therefore also counted without it. A value “on a cluster” is a hybrid's on the slab, corrected to the named method on a cluster that is cut from it, and so isn't independent of that hybrid's."}], "members": [{"member": "Ga", "note": "Its own record lists a doubt. Its radical was aimed by rule, with no wider search. It takes a hydrogen bond from an OH at the path's start, but not at its top saddle.", "r²SCAN+rVV10": -0.6, "HSE06-D3(BJ)": -0.54, "rev-vdW-DF2": -0.62, "RPBE": -0.28}, {"member": "In", "note": "Its own record lists a doubt. In its adsorbed state the surface is already a radical, so the gas has begun to react.", "r²SCAN+rVV10": -1.73, "HSE06-D3(BJ)": -1.51, "rev-vdW-DF2": -1.65, "RPBE": -1.43, "ωB97M-V on a cluster": -1.54}], "agreement": {"margin": 0.03, "all methods but RPBE and ωB97M-V on a cluster": {"on_each_member's_sign": {"agree": 2, "disagree": 0}, "on_each_pair's_order": {"agree": 1, "disagree": 0}}, "all methods": {"on_each_member's_sign": {"agree": 2, "disagree": 0}, "on_each_pair's_order": {"agree": 1, "disagree": 0}}, "HSE06-D3(BJ) against r²SCAN+rVV10": {"on_each_member's_sign": {"agree": 2, "disagree": 0}, "on_each_pair's_order": {"agree": 1, "disagree": 0}, "mean_difference": 0.14, "mean_absolute_difference_as_percent_of_the_mean_size": 12.0, "mean_absolute_difference_in_changes_between_members_as_percent_of_their_mean_size": 14.2}, "rev-vdW-DF2 against r²SCAN+rVV10": {"on_each_member's_sign": {"agree": 2, "disagree": 0}, "on_each_pair's_order": {"agree": 1, "disagree": 0}, "mean_difference": 0.03, "mean_absolute_difference_as_percent_of_the_mean_size": 4.3, "mean_absolute_difference_in_changes_between_members_as_percent_of_their_mean_size": 8.8}, "RPBE against r²SCAN+rVV10": {"on_each_member's_sign": {"agree": 2, "disagree": 0}, "on_each_pair's_order": {"agree": 1, "disagree": 0}, "mean_difference": 0.31, "mean_absolute_difference_as_percent_of_the_mean_size": 26.6, "mean_absolute_difference_in_changes_between_members_as_percent_of_their_mean_size": 1.8}}}]}